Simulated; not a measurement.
{"formula": "Ag5SbS4", "space_group": "Cmc2_1", "property": "relaxed structure and ground state", "method": {"name": "revPBE", "program": "dft", "in_general": "The crystal is relaxed with density functional theory in a plane-wave PAW code, using revPBE, a GGA functional, with spin. DFT starts from a learned potential's guess (PET-MAD or PET-OMat) where that lies near the starting structure, and from the starting structure too where the guess goes far. A few collinear magnetic orders are tried wherever a moment survives, and the relaxation keeps the starting symmetry unless such an order lowers it. All this is at 0 K, for perfectly ordered crystals, without zero-point energy, spin–orbit coupling, a Hubbard U or long-range dispersion forces."}, "values": {"volume_Å3_per_atom": 24.57, "density_g_per_cm3": 5.33, "formation_energy_eV_per_atom": -0.088, "band_gap_eV": 0.79, "least_direct_gap_eV": 0.82, "magnetic_order": "none"}, "structure": {"cell": {"a": 7.65, "b": 12.982, "c": 9.896}, "sites": [["Ag", "4a", 0, 0.1334, 0], ["Ag", "8b", 0.2128, 0.0852, 0.3585], ["Ag", "8b", 0.1976, 0.4061, 0.1725], ["Sb", "4a", 0, 0.3297, 0.5247], ["S", "4a", 0, -0.011, 0.6893], ["S", "4a", 0, 0.4752, 0.9842], ["S", "8b", 0.2418, 0.2861, 0.3727]], "relaxed_in": "revPBE", "starting_structure": "a measured one from the Crystallography Open Database", "before_relaxation": {"space_group": "Cmc2_1", "cell": {"a": 7.833, "b": 12.458, "c": 8.527}, "sites": [["Ag", "4a", 0, 0.1451, 0], ["Ag", "8b", 0.1861, 0.0648, 0.3393], ["Ag", "8b", 0.1856, 0.3769, 0.1554], ["Sb", "4a", 0, 0.3309, 0.5687], ["S", "4a", 0, 0.0276, 0.6461], ["S", "4a", 0, 0.4858, 0.964], ["S", "8b", 0.2294, 0.267, 0.4008]]}}, "measured": ["Measured at an unlisted temperature: a = 7.833 Å, b = 12.458 Å and c = 8.527 Å (Leitl et al., Mineralogical Magazine, 2009; COD 9013429). The relaxed volume is 18.1% larger. In the measured cell, the relaxed fractional coordinates put the farthest atom 0.59 Å from its measured place. One Ag atom's 4 nearest S in the measured crystal lie at a mean of 2.68 Å, and in the relaxed one the same atoms lie at a mean of 2.92 Å. One Sb atom's 3 nearest S in the measured crystal lie at a mean of 2.44 Å, and in the relaxed one the same atoms lie at a mean of 2.49 Å. Either the calculation or the measurement may be at fault, since published coordinates are often much less sure than the cell."], "notes_on_the_results": {"notes": ["Relaxed Ag₅SbS₄: space group Cmc2_1, 20 atoms in the primitive cell, 24.57 Å³ per atom, 5.33 g/cm³", "Neighbours: Ag1 has 3 S (1 at 2.46 and 2 at 2.57 Å) [distorted AgS₃ trigonal plane]. Ag2 and Ag3 have 3 S at 2.53 to 2.69 Å and 3 Ag at 3.02 to 3.26 Å. Sb has 3 S (2 at 2.45 and 1 at 2.56 Å) [SbS₃ trigonal pyramid]. S1 has 5 Ag (1 at 2.46, 2 at 2.53 and 2 at 2.69 Å). S2 has 4 Ag (2 at 2.56 and 2 at 2.64 Å) and 1 Sb at 2.56 Å. S3 has 1 Sb at 2.45 Å and 3 Ag (1 at 2.54, 1 at 2.57 and 1 at 2.62 Å). The shortest Ag–Sb distance is 3.86 Å.", "DFT ends in this structure from a learned potential's guess, which lay near the starting structure.", "Formation energy: −0.088 eV per atom, from fcc Ag (space group Fm-3m), rhombohedral Sb (space group R-3m) and orthorhombic S₈ (space group Fddd).", "Magnetism: no moments survive from a start with parallel spins.", "Band gap (revPBE): 0.79 eV, indirect, from a point near k = (0, 0.31, 0) to Γ. At their nearest, the two edges' k-points lie 0.15 Å⁻¹ apart. The least direct gap is 0.82 eV, at a point near k = (0, 0.11, 0). Here k is in the reciprocal axes of the conventional cell."]}, "run_times": {"this_calculation": ["revPBE single point, 3 runs (20 atoms): from 35 s (3×3×3 k-mesh, spin-polarised) to 71 s (128 k-points) on 4 vCPUs (Intel Xeon), summing to 2.9 min.", "revPBE relaxation, 2 runs (20 atoms, 48 k-points): 12 s (2 steps) and 24 s (9 steps) on 16 vCPUs (AMD EPYC).", "revPBE single point with band energies (20 atoms, 48 k-points, bands at 64 k-points): 23 s on 16 vCPUs (AMD EPYC).", "revPBE single point with band energies, 2 runs (20 atoms, 48 k-points): 49 s (bands at 11 k-points) and 57 s (bands at 10 k-points) on 4 vCPUs (Intel Xeon).", "Together these used 34 vCPU-minutes."]}}